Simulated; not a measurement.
{"material": "amorphous Ge₃₁Sb₂₂Se₄₇", "nominal_atomic_percent": {"Ge": 31.0, "Sb": 22.0, "Se": 47.0}, "how_its_cells_were_made": "A learned potential (a NEP) cooled 6 melts of about 100 atoms (starting temperature 1200 K) at 0.7 K/ps, under 0.3 GPa, and another, PET-MAD, annealed them. VASP, in r²SCAN+rVV10 without spin, then relaxed each glass's atoms and volume at 0 K. The melts were cooled under a load, which was chosen to bring six trial glasses near their measured densities. So fast a quench leaves more disorder than a real glass has, and the composition may really crystallise or unmix.", "cell": "Number 1 of 6. One cell's values scatter about the glass's.", "atoms_in_the_cell": {"Ge": 31, "Sb": 22, "Se": 47}, "structure": {"method": "A learned potential's quench, last relaxed in r²SCAN+rVV10 by our DFT code.", "cubic_cell_side_angstrom": 14.224, "positions_angstrom": {"Ge": [[0.6, 11.68, 5.7], [5.92, 12.38, 9.81], [14.04, 0.93, 11.46], [3.7, 9.88, 5.05], [7.26, 5.08, 1.36], [8.55, 7.49, 12.01], [6.89, 10.63, 3.28], [9.83, 0.35, 11.51], [5.18, 5.99, 12.48], [3.55, 12.76, 4.43], [0.27, 13.88, 1.88], [9.29, 2.99, 8.87], [8.21, 7.22, 4.09], [7.32, 7.96, 6.29], [2.68, 1.85, 3.93], [1.38, 9.27, 8.16], [6.61, 10.64, 11.5], [4.88, 7.79, 5.9], [12.71, 2.97, 11.26], [11.51, 7.52, 9.65], [7.71, 13.67, 8.76], [7.46, 0.26, 6.38], [1.7, 8.28, 4.86], [4.52, 3.9, 13.79], [12.78, 2.65, 8.79], [10.63, 5.0, 2.68], [3.85, 4.06, 7.43], [14.09, 12.24, 13.56], [5.71, 14.2, 4.53], [12.21, 2.35, 2.19], [8.71, 11.38, 14.14]], "Sb": [[4.01, 5.4, 5.07], [8.55, 8.96, 1.98], [0.41, 8.34, 10.48], [6.79, 5.54, 9.17], [3.91, 5.79, 9.52], [2.34, 7.34, 13.4], [12.18, 4.33, 6.77], [9.9, 11.15, 6.42], [3.41, 6.61, 1.85], [2.19, 10.04, 0.17], [10.91, 1.86, 5.77], [1.36, 2.22, 13.35], [11.45, 11.94, 2.09], [10.55, 2.74, 12.8], [7.46, 13.24, 2.69], [0.45, 4.06, 5.22], [4.03, 8.44, 8.35], [13.09, 12.52, 8.84], [6.18, 13.89, 0.12], [7.73, 8.26, 9.44], [3.5, 0.16, 8.51], [13.87, 8.96, 1.28]], "Se": [[1.38, 11.72, 8.41], [7.27, 10.39, 5.76], [5.13, 2.18, 3.93], [5.21, 2.17, 8.12], [9.49, 5.69, 0.72], [14.04, 9.18, 6.15], [3.7, 2.22, 12.3], [5.4, 8.65, 11.57], [2.86, 4.05, 1.35], [1.25, 10.83, 12.09], [12.42, 9.67, 10.34], [8.76, 14.0, 13.78], [0.23, 0.75, 9.03], [9.0, 10.44, 11.88], [9.97, 2.69, 3.12], [6.62, 3.0, 0.47], [2.29, 0.13, 5.8], [4.74, 12.2, 7.67], [12.65, 13.3, 11.88], [10.66, 9.8, 3.33], [10.95, 1.09, 8.51], [12.14, 1.22, 0.11], [10.51, 6.43, 4.51], [4.42, 13.63, 11.04], [13.49, 6.41, 8.93], [0.88, 7.08, 2.95], [1.77, 6.27, 6.28], [9.91, 7.77, 7.95], [6.1, 11.29, 13.84], [7.27, 4.93, 11.66], [9.45, 11.98, 8.85], [13.99, 7.06, 13.73], [13.92, 11.71, 3.06], [9.33, 13.38, 5.24], [0.38, 4.23, 11.99], [2.74, 14.06, 2.26], [1.63, 3.11, 7.36], [12.08, 10.75, 14.05], [10.76, 6.43, 11.56], [6.06, 6.92, 0.46], [13.52, 1.23, 3.78], [12.64, 12.74, 6.28], [12.87, 4.63, 2.05], [4.67, 9.77, 2.77], [7.11, 5.07, 3.71], [8.38, 2.6, 6.46], [7.85, 1.43, 10.22]]}}, "density": {"method": "The volume that VASP's r²SCAN+rVV10 gave after the learned potential's quench.", "known_error": "It was about 4% under the measured density in 32 chalcogenide glasses and films.", "g_per_cm3": 4.99}, "thermal_conductivity": {"method": "Calculated by the harmonic theory of Allen and Feldman, in r²SCAN+rVV10 without spin, by our plane-wave PAW DFT code. That relaxed the cell's atoms again at its volume, to 0.003 eV/Å, and found its force constants by perturbation theory, at 300 eV and Γ. They were interpolated to 4×4×4 wavevectors, with the long-ranged forces of the Born charges. A mode's diffusivity sums its couplings to the others by the heat flux, and we gave that sum's delta function a Gaussian's standard deviation of 0.38 meV, which is four spacings of the lower half of the modes. The modes have Bose–Einstein statistics, and the structure is frozen at every temperature. Anharmonicity, the long free paths of sound waves, any electrons' heat and a film's interfaces are left out.", "known_error": "It usually reads low, and it failed its check on changes. For about 35 chalcogenide glasses and films at room temperature, it gave a median of about 0.75 of the measured value, and 0.6 to 1.15 for eight in ten. Most bulk selenides read about 0.7, as did Ge₂Sb₂Te₅, the best-measured film, while one laboratory's films and two Te-rich glasses mostly read high. It followed the changes among bulk Ge–Ga–Se glasses, but among like tellurides it did worse than assuming none. Other temperatures are unchecked, and many such glasses soften or crystallise below 600 K.", "at_300_k_w_per_m_k": 0.174, "along_x_y_and_z_at_300_k_w_per_m_k": [0.176, 0.172, 0.176], "by_temperature_w_per_m_k": {"100 K": 0.159, "150 K": 0.168, "200 K": 0.172, "250 K": 0.173, "300 K": 0.174, "400 K": 0.176, "500 K": 0.176, "600 K": 0.176}}, "dielectric_response": {"method": "Perturbation theory in r²SCAN+rVV10 by our DFT code, on one shifted k-point, with the ions' part from the harmonic modes at Γ. One soft mode can dominate that part in a cell.", "known_error": "These weren't checked against measurements, and defect levels in a quenched cell's gap can inflate them. In 99 chalcogenide cells the electronic constant was a median 6% above that of a method in VASP, and the static one 9%. In this cell, the program warned that the k-points may be too few for this response.", "electronic_dielectric_constant": 14.0, "static_dielectric_constant": 25.6, "mean_born_charges_e": {"Ge": 1.93, "Sb": 1.75, "Se": -2.09}}, "run_times": ["r²SCAN+rVV10 relaxation, perturbation theory with a field and Allen–Feldman sums in our DFT code (100 atoms): 1,020 s on 16 vCPUs (AMD EPYC)."]}